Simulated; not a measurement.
{"what": "The passage of one Cl atom through monolayer 1H-MoS₂ with one S vacancy in the upper face.", "series": ["Non-metal atoms through monolayer 1H-MoS₂ with one S vacancy in the upper face (the atom changes)", "Cl atoms through openings in monolayer 1H-MoS₂ (the opening changes)", "Cl atoms through sheets with one chalcogen vacancy in the upper face (the sheet changes)"], "method": "Plane-wave PAW DFT in VASP 6.6.1, with Gaussian smearing of 0.01 eV, and a correction of the energy for the cell's dipole. Structures, and every value that names no other method, are from r²SCAN+rVV10 on Γ alone, at its own lattice constant. Structures, paths and vibrations are on quicker settings (450 eV, coarser grids and softer datasets), and the values under energies are single points at 500 eV. At each minimum and top the next lower total moment was tried too. So was the next higher, if the free guest and the empty sheet have that much, if moments were opposed, or if the gap for turning a spin was under 1.2 eV. Where a low-lying state had two or more unpaired electrons on separate atoms, one start with those opposed was tried as well. The values of HSE06+D3(BJ), rev-vdW-DF2, RPBE+D3(0) are single points at those structures, from r²SCAN+rVV10's lowest spin state and any of another total within 0.4 eV, and not their own minima or saddles. D3 is added by the library dftd3, with no three-body term. Each value under energies includes the change that r²SCAN+rVV10 gave on a shifted 2×2 k-mesh. The periodic cell is neutral, with one guest, and the sheet free-standing, with no substrate or field. Spin is collinear, with no spin–orbit coupling. Energies are static, with no zero-point or thermal terms, except where they say so.", "search": "The learned potential PET-MAD-S 1.6 proposed the structures: it dropped the atom on up to ten spots of each face (or of one, where they're alike) and put it at 16 random places in the sheet, all within 2.4 Å of the defect's middle, and relaxed 14 ways through, of which 1 had its minima relaxed in DFT. The minima and tops given here were then relaxed in r²SCAN+rVV10, with every atom free and the cell fixed, by our own optimiser. A hop's images were roughly relaxed across it, each with a spring to its proposed place, and its saddle was then converged with no spring. A saddle's order was tested only in the guest's own vibrations. The atom was also dropped into the widest channel in r²SCAN+rVV10 itself, and straight over the potential's best landing if that lay within the sheet and no other drop had reached it. The path is the lowest over all those hops, which may be joined through copies by symmetry. Hops that looked far lower than the highest weren't climbed. No path was tried on which the atom stays behind in place of one of the sheet's, or carries one away, so a lower route may exist.", "lab_check": "This kind missed its only measured barrier: r²SCAN+rVV10 gives 4.2 eV for H through flat graphene, four times the 1.0 eV that one lab infers for it (Sun et al., arXiv:1912.09220), perhaps of another process. H's binding to graphene is within 3% of a value inferred from its lifetime on graphite, and Si's bond in graphene's vacancy within 4% of its imaged length. Six of seven observed sites or moments are right. The exception is H on h-BN, which is seen on B in a thin film, and here rests unbonded. Nothing is checked for the chalcogenides, or for a barrier at a defect.", "known_errors": "The search can miss a lower path or minimum. Two random cases that were searched again, harder and from another seed, gave the same within 1 meV, which is too few to say how often. The cell's size is still untested for atoms. The other functionals are at the main one's lattice constant, so part of their spread is strain. In graphene and h-BN, RPBE gains about 0.8 eV for each Å by which the sheet's bonds lengthen in all, which can be most of a low barrier, and rev-vdW-DF2 a third of that. ", "definitions": "A minimum counts if the guest has pulled none of the sheet's atoms from its place and lies within 3.2 Å of the defect's axis, or else only where no other was found. A landing is the lowest such one that an atom dropped from that side relaxed into, which can lie within the sheet, or any lower one on the paths at over 2.1 Å from the middle on that side, if the way from there has the same top. A barrier is the path's top over that landing, so it leaves out the energy to get away again afterwards. The binding energy is the free atom's and the empty sheet's, less that of the deepest minimum that counts, which needn't lie on the path. A height is over the sheet's middle plane, as that lies about the atom.", "doubts": ["Some of these results are doubtful; see the notes after them."], "empty_sheet": {"cell": "Mo27S53", "lattice_constant_A": 3.176, "faces_are_alike": false, "widest_straight_channel_radius_to_the_nuclei_A": 1.77, "cell_moment_muB": 0, "gap_between_the_cells_levels_at_Γ_eV": {"r²SCAN+rVV10": 1.26, "HSE06+D3(BJ)": 1.72}, "about": "It was relaxed from the lowest form that an earlier search, in our DFT code, had found from starts near the plain cut. One whose atoms have hopped to other sites could be lower.", "largest_move_as_the_opening_relaxed_A": 0.1}, "free_atom_moment_muB": {"r²SCAN+rVV10": 1.0, "HSE06+D3(BJ)": 1.0, "rev-vdW-DF2": 1.0, "RPBE+D3(0)": 1.0}, "outcome": "In r²SCAN+rVV10 the top lies 3.4 eV over the free atom, so a landed atom leaves the sheet more easily than it passes, unless leaving has as high a barrier, which wasn't calculated.", "energies": {"barrier_from_above_eV": {"r²SCAN+rVV10": 6.65, "HSE06+D3(BJ)": 6.43, "rev-vdW-DF2": 6.46, "RPBE+D3(0)": 6.47}, "barrier_from_below_eV": {"r²SCAN+rVV10": 4.42, "HSE06+D3(BJ)": 4.09, "rev-vdW-DF2": 4.32, "RPBE+D3(0)": 4.58}, "binding_energy_eV": {"r²SCAN+rVV10": 3.24, "HSE06+D3(BJ)": 3.55, "rev-vdW-DF2": 3.17, "RPBE+D3(0)": 2.83}, "top_over_the_free_atom_eV": {"r²SCAN+rVV10": 3.41, "HSE06+D3(BJ)": 2.87, "rev-vdW-DF2": 3.28, "RPBE+D3(0)": 3.64}, "deepest_minimum_over_half_a_molecule_of_Cl₂_eV": {"r²SCAN+rVV10": -1.95, "HSE06+D3(BJ)": -2.24, "rev-vdW-DF2": -1.75, "RPBE+D3(0)": -1.53}, "top_over_half_a_molecule_of_Cl₂_eV": {"r²SCAN+rVV10": 4.69, "HSE06+D3(BJ)": 4.19, "rev-vdW-DF2": 4.7, "RPBE+D3(0)": 4.94}, "deepest_minimum_over_an_adatom_on_the_perfect_sheet_eV": {"r²SCAN+rVV10": -2.41, "HSE06+D3(BJ)": -2.76, "rev-vdW-DF2": -2.18, "RPBE+D3(0)": -1.98}, "top_over_an_adatom_on_the_perfect_sheet_eV": {"r²SCAN+rVV10": 4.23, "HSE06+D3(BJ)": 3.67, "rev-vdW-DF2": 4.27, "RPBE+D3(0)": 4.5}}, "agreement": {"barrier_from_above": "The 4 functionals span 0.22 eV (3% of r²SCAN+rVV10's value), and agree on the sign.", "binding_energy": "The 4 functionals span 0.72 eV (22% of r²SCAN+rVV10's value), and agree on the sign.", "top_over_the_free_atom": "The 4 functionals span 0.77 eV (23% of r²SCAN+rVV10's value), and agree on the sign."}, "the_guest's_vibrations_per_cm": {"about": "Harmonic, and negative where imaginary. The sheet is held still, so the top's lowest, which is taken as the one along the path, can be real. Those under about 100, or 200 for H, are within the noise.", "at_the_landing_from_above": [178, 257, 267], "at_the_top": [105, 353, 382]}, "what_zero_point_energy_would_add_to_the_barrier_eV": 0.0, "rates": {"about": "Passages a second of an atom at the upper landing, by harmonic transition-state theory with no tunnelling: the prefactor times exp(−barrier/kT). The prefactor has only the guest's own vibrations and zero-point energy, with the sheet held still and soft or imaginary modes taken as at least 50 cm⁻¹, so it's rough, by a factor of ten or more. It leaves out getting away on the far side, and the atom's leaving, pairing or etching the sheet by easier ways.", "at_25_C": {"log10_of_the_prefactor_per_s": 12.4, "log10_of_the_rate_per_s": {"r²SCAN+rVV10": -100.0, "HSE06+D3(BJ)": -96.3, "rev-vdW-DF2": -96.8, "RPBE+D3(0)": -97.0}, "spread_in_decades": 3.7}, "at_400_C": {"log10_of_the_prefactor_per_s": 12.4, "log10_of_the_rate_per_s": {"r²SCAN+rVV10": -37.4, "HSE06+D3(BJ)": -35.7, "rev-vdW-DF2": -35.9, "RPBE+D3(0)": -36.0}, "spread_in_decades": 1.6}}, "landing_from_above": {"height_A": 1.77, "nearest_neighbours_A": {"Mo": [2.49, 2.5]}, "moment_in_the_guest's_paw_sphere_muB": 0.07, "guest_bader_charge_e": -0.53, "largest_move_of_a_sheet_atom_A": 0.17, "cell_moment_muB": {"r²SCAN+rVV10": 1.0, "HSE06+D3(BJ)": 1.0, "rev-vdW-DF2": 1.0, "RPBE+D3(0)": 1.0}, "gap_between_the_cells_levels_at_Γ_eV": {"r²SCAN+rVV10": 0.45, "HSE06+D3(BJ)": 1.05}}, "landing_from_below": {"height_A": -3.47, "nearest_neighbours_A": {"S": [2.1]}, "moment_in_the_guest's_paw_sphere_muB": 0.01, "guest_bader_charge_e": -0.25, "largest_move_of_a_sheet_atom_A": 0.25, "cell_moment_muB": {"r²SCAN+rVV10": 1.0, "HSE06+D3(BJ)": 1.0, "rev-vdW-DF2": 1.0, "RPBE+D3(0)": 1.0}, "largest_opposed_moments_in_the_atoms'_spheres_muB": {"r²SCAN+rVV10": [0.53, -0.15], "HSE06+D3(BJ)": [0.63, -0.29]}, "gap_between_the_cells_levels_at_Γ_eV": {"r²SCAN+rVV10": 0.53, "HSE06+D3(BJ)": 1.2}}, "top_of_the_path": {"height_A": 0.26, "nearest_neighbours_A": {"Mo": [2.29, 2.32, 2.46]}, "moment_in_the_guest's_paw_sphere_muB": 0.02, "guest_bader_charge_e": -0.62, "largest_move_of_a_sheet_atom_A": 2.24, "sheet_bonds_opened": ["Mo–S from 2.37 to 4.59 Å", "Mo–S from 2.37 to 4.18 Å"], "sheet_bonds_made": ["Mo–S from 4.01 to 2.73 Å", "S–S from 3.17 to 2.03 Å"], "cell_moment_muB": {"r²SCAN+rVV10": 1.0, "HSE06+D3(BJ)": 1.0, "rev-vdW-DF2": 1.0, "RPBE+D3(0)": 1.0}, "largest_opposed_moments_in_the_atoms'_spheres_muB": {"r²SCAN+rVV10": [0.8, -0.13], "HSE06+D3(BJ)": [1.04, -0.22]}, "gap_between_the_cells_levels_at_Γ_eV": {"r²SCAN+rVV10": 0.43, "HSE06+D3(BJ)": 1.1}, "energy_of_deforming_the_sheet_alone_eV": 8.08}, "path": {"about": "From above to below, in r²SCAN+rVV10 on the quicker settings and the coarser mesh. Energies count from the landing from above, and the images' include the smearing's entropy. Images are only roughly relaxed, on springs, and can lie a few per cent over a saddle. Of two humps in a hop that mirror each other only one was climbed.", "steps": [{"minimum_eV": 0.0, "height_A": 1.77, "nearest_neighbours_A": {"Mo": [2.49, 2.5]}}, {"hop": "climbed", "top_eV": 6.51, "images_height_A": [1.77, 1.68, 1.4, 1.22, 0.8, 0.26, -0.22, -0.8, -1.28, -1.51, -1.61, -1.66, -1.72], "images_eV": [0.0, 0.71, 2.84, 4.5, 5.84, 6.51, 6.47, 6.28, 6.17, 5.59, 4.64, 3.49, 3.28], "images_cell_moment_muB": [1.0, 1.0, 1.0, 1.0, 1.0, 1.0, 1.0, 1.0, 1.0, 1.0, 1.0, 1.0, 1.0]}, {"minimum_eV": 3.28, "height_A": -1.72, "nearest_neighbours_A": {"Mo": [2.43, 2.44, 2.44]}}, {"hop": "climbed", "top_eV": 5.9, "images_height_A": [-1.72, -1.71, -1.8, -1.75, -2.09, -2.26, -2.53, -2.64, -2.91, -3.24, -3.53, -3.73, -3.46, -3.47], "images_eV": [3.28, 3.52, 4.79, 5.15, 5.84, 5.9, 5.7, 5.3, 4.87, 4.26, 2.92, 2.39, 2.31, 2.19], "images_cell_moment_muB": [1.0, 1.0, 1.0, 1.0, 1.0, 1.0, 1.0, 1.0, 1.0, 1.0, 1.0, 1.0, 1.0, 1.0]}, {"minimum_eV": 2.19, "height_A": -3.47, "nearest_neighbours_A": {"S": [2.1]}}], "crosses_this_far_from_the_axis_A": 0.4}, "structures": {"about": "Cartesian positions in Å, from r²SCAN+rVV10, of the guest and then of 24 of the sheet's atoms about its way.", "cell": [[14.29, 8.25, 0.0], [-14.29, 8.25, 0.0], [0.0, 0.0, 17.0]], "empty": ["Mo 3.14 -1.81 -0.03", "Mo 1.53 0.89 -0.08", "S 3.08 0.00 1.52", "S 3.17 0.02 -1.60", "Mo -1.53 0.89 -0.08", "S 0.00 0.00 -1.66", "Mo -3.17 3.65 0.00", "S -1.54 2.67 1.52", "S -1.60 2.73 -1.60", "Mo 0.00 3.63 -0.03", "S 1.54 2.67 1.52", "S 1.60 2.73 -1.60", "Mo 3.17 3.65 0.00", "Mo -1.58 -4.57 0.00", "Mo -3.14 -1.81 -0.03", "S -1.54 -2.67 1.52", "S -1.56 -2.75 -1.60", "Mo 1.58 -4.57 0.00", "Mo 0.00 -1.77 -0.08", "S 1.54 -2.67 1.52", "S 1.56 -2.75 -1.60", "Mo -4.74 0.92 0.00", "S -3.08 0.00 1.52", "S -3.17 0.02 -1.60"], "landing_from_above": ["Cl 0.12 -0.07 1.79", "Mo 3.17 -1.83 0.02", "Mo 1.61 0.92 0.05", "S 3.21 0.00 1.58", "S 3.16 0.01 -1.53", "Mo -1.65 0.95 -0.08", "S 0.00 0.00 -1.49", "Mo -3.18 3.68 -0.02", "S -1.60 2.74 1.54", "S -1.59 2.78 -1.60", "Mo 0.00 3.66 0.00", "S 1.59 2.77 1.58", "S 1.60 2.73 -1.53", "Mo 3.18 3.66 0.02", "Mo -1.58 -4.59 0.02", "Mo -3.17 -1.83 0.00", "S -1.61 -2.76 1.58", "S -1.56 -2.75 -1.53", "Mo 1.59 -4.59 0.01", "Mo 0.01 -1.86 0.05", "S 1.61 -2.78 1.59", "S 1.57 -2.75 -1.53", "Mo -4.78 0.91 -0.02", "S -3.18 0.02 1.54", "S -3.21 -0.01 -1.60"], "landing_from_below": ["Cl 0.03 0.02 -3.52", "Mo 3.15 -1.83 -0.04", "Mo 1.59 0.92 -0.08", "S 3.10 -0.01 1.53", "S 3.20 0.02 -1.60", "Mo -1.63 0.99 -0.12", "S -0.02 -0.01 -1.41", "Mo -3.17 3.68 -0.01", "S -1.56 2.72 1.53", "S -1.63 2.81 -1.63", "Mo 0.00 3.64 -0.04", "S 1.54 2.69 1.53", "S 1.62 2.76 -1.60", "Mo 3.17 3.66 0.01", "Mo -1.59 -4.58 -0.01", "Mo -3.15 -1.82 -0.03", "S -1.53 -2.70 1.51", "S -1.61 -2.79 -1.61", "Mo 1.60 -4.59 -0.01", "Mo 0.04 -1.91 -0.12", "S 1.57 -2.71 1.53", "S 1.62 -2.81 -1.63", "Mo -4.76 0.92 -0.01", "S -3.10 0.02 1.51", "S -3.22 0.00 -1.61"], "top_of_the_path": ["Cl -0.34 0.19 0.24", "Mo 3.16 -1.80 0.00", "Mo 1.76 1.06 -0.01", "S 3.19 0.02 1.58", "S 3.22 0.03 -1.58", "Mo -2.38 1.35 -0.52", "S -1.92 0.53 -2.69", "Mo -3.06 3.89 -0.03", "S -1.52 2.71 1.34", "S -1.42 3.20 -1.69", "Mo 0.17 3.79 0.01", "S 1.66 2.79 1.61", "S 1.70 2.83 -1.57", "Mo 3.25 3.69 0.05", "Mo -1.57 -4.65 0.05", "Mo -3.18 -2.05 -0.05", "S -1.61 -2.81 1.61", "S -1.60 -2.92 -1.62", "Mo 1.66 -4.59 0.04", "Mo -0.05 -2.10 -0.03", "S 1.59 -2.74 1.58", "S 1.60 -2.79 -1.59", "Mo -4.88 0.76 -0.09", "S -3.16 -0.05 1.33", "S -3.50 -0.47 -1.89"]}, "notes_on_the_results": {"doubts": ["At the top of the path the guest has pulled one of the sheet's atoms from its place."]}, "run_times": ["r²SCAN+rVV10 relaxations of the perfect sheet's unit in VASP, at eight lattice constants (3 atoms): 1,317 s on 8 vCPUs (AMD EPYC).", "r²SCAN+rVV10 relaxation in VASP, with any trials of other spin states, 11 runs (80 to 81 atoms): 375 to 6,516 s each on 32 vCPUs (AMD EPYC).", "a search for resting places and paths, by the learned potential PET-MAD-S 1.6 (81 atoms): 1,516 s on 8 vCPUs (AMD EPYC).", "r²SCAN+rVV10 relaxation of one image across its path, in VASP, 23 runs (81 atoms): 2,090 to 10,858 s each on 16 vCPUs (AMD EPYC, Intel Xeon).", "r²SCAN+rVV10 search for a saddle in VASP, with the guest's vibrations and any trials of other spin states there, 2 runs (81 atoms): 3,383 to 4,057 s each on 32 vCPUs (AMD EPYC).", "single points in VASP, with any trials of other spin states, by r²SCAN+rVV10, rev-vdW-DF2, RPBE+D3(0), 4 runs (80 to 81 atoms): 4,031 to 13,606 s each on 16 vCPUs (AMD EPYC, Intel Xeon).", "single points in VASP, with any trials of other spin states, by r²SCAN+rVV10, HSE06+D3(BJ), 4 runs (80 to 81 atoms): 2,617 to 16,069 s each on 32 vCPUs (AMD EPYC).", "single points in VASP, with any trials of other spin states, by r²SCAN+rVV10 (80 atoms): 5,726 s on 16 vCPUs (Intel Xeon).", "the guest's vibrations by finite differences, in r²SCAN+rVV10, in VASP (81 atoms): 2,405 s on 16 vCPUs (AMD EPYC).", "single points in VASP, with any trials of other spin states, by r²SCAN+rVV10, rev-vdW-DF2, RPBE+D3(0), 2 runs (1 to 2 atoms): 287 to 704 s each on 8 vCPUs (AMD EPYC, Intel Xeon).", "single points in VASP, with any trials of other spin states, by r²SCAN+rVV10, HSE06+D3(BJ), 2 runs (1 to 2 atoms): 197 to 564 s each on 8 vCPUs (AMD EPYC).", "single points in VASP, with any trials of other spin states, by r²SCAN+rVV10 (1 atoms): 139 s on 8 vCPUs (AMD EPYC).", "r²SCAN+rVV10 relaxation in VASP, with any trials of other spin states (2 atoms): 203 s on 8 vCPUs (Intel Xeon)."]}